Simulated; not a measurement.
{"material": "amorphous SiO₂/largely crystalline HfO₂ with an oxide layer of 75% Ge and 25% Ti", "family": "dipole layers between amorphous silica and largely crystalline hafnia", "design": {"dopant": "Ge", "codopant": "Ti", "share": 25}, "added_cations_1e14_per_cm2": {"Ge": 5.44, "Ti": 1.81}, "method": "Learned potentials made this structure. NEP89 quenched the two films, and PET-MAD relaxed them, and then, with every mass set to 25 u, melted the middle of the stack at 5000 K, held it at 3200 K for 4.5 ps, cooled it to 1400 K in 9 ps and then to 100 K, and relaxed it. r²SCAN at 500 eV (PAW, Γ point, dipole correction) then relaxed it for up to 12 steps, towards 0.12 eV/Å. Atoms tagged 0 stayed where the potentials put them, and those tagged 2 moved as one body. The undoped stacks' and crystalline oxides' values were calculated beforehand in the DFT code, with the same PAW files. A threshold shift is the vacuum step of a blank, which is the same stack with a layer of HfO₂, less this stack's.", "check_against_measurements": "This method missed its check: for six elements, differences between mean shifts were 0.32 V off, where 0.25 was allowed and predicting no change gives 0.44. That supports a large change's direction, and not its size. The other quantities are unchecked. No measured shift was compared for Ge. Measured with Ti alone, in other stacks: about +0.25 V for 1 nm of its oxide (Maeng et al., Applied Physics Letters 96, 082905, 2010).", "limits": "There is no silicon channel, gate metal or fixed charge, and the layer was put at the interface by hand. The potentials have no explicit long-range electrostatics. PET-MAD's energies favour large dipoles more than r²SCAN's do, so it probably exaggerates differences between layers. The slab's free faces can set its gap. The melt's height is fixed by an assumed volume for each oxide, which the added thickness mostly repeats.", "note": "This is one small glass. Its step scatters from glass to glass by 0.6 to 1.2 V, depending on the layer, so only the mean of many is a prediction. A state's shares are as the DFT code divides it among the atoms, and another division would give other shares.", "zero_of_the_shifts": "The blank only adds HfO₂ to HfO₂, which should shift nothing, yet its vacuum step lies 0.26 ± 0.05 V from that of the stack with no layer, for an unknown cause. So the zero of these shifts is unsure by about that much, and those from the blank were mostly more negative than the measured ones. This layer's mean shift is negative from the blank and positive from the stack with no layer, so the calculation doesn't show which way it moves a threshold.", "threshold_shift_of_all_cells_V": {"mean": -0.03, "standard_error": 0.064, "cells": 124, "mean_from_the_stack_with_no_layer": 0.237}, "r2SCAN": {"vacuum_step_hafnia_less_silica_eV": -1.02, "slab_gap_eV": 3.624, "highest_filled_state_shares": {"O": 0.94, "Si": 0.0, "Hf": 0.05, "Ge": 0.0, "Ti": 0.0}, "lowest_empty_state_shares": {"O": 0.23, "Si": 0.0, "Hf": 0.09, "Ge": 0.01, "Ti": 0.67}, "threshold_shift_V": 0.104, "largest_force_left_eV_per_angstrom": 0.096, "dopants": {"Ge": {"effective_coordination_number": 4.29, "oxygen_bond_angstrom": 1.77, "share_of_its_oxygens_on_Si": 0.35, "share_of_its_oxygens_on_Hf": 0.48}, "Ti": {"effective_coordination_number": 3.72, "oxygen_bond_angstrom": 1.81, "share_of_its_oxygens_on_Si": 0.29, "share_of_its_oxygens_on_Hf": 0.57}}, "Si_O_Si_bridges": 41, "oxygens_on_one_Si": 14, "O_O_bonds": 0}, "structure_from_the_learned_potentials": {"cell_angstrom": [10.5, 10.5, 30.0], "elements": "O O O O O O O O O O Si O O Si O Si O Si Si Si O O Si O Si Si O O O O O O O O O Si Si Si Si O O O O Si Si Si Si O O O O O O Si O Si Si Si O Si Si O O O Si O O O O O O O O O Hf O O Hf O O O O Hf Hf O Hf Hf O O O O O O O Hf Hf Hf O O O Hf O O O O Hf O O O O O Hf Hf O O O O Hf O O O Hf Hf O O Hf Hf O O O Hf O Hf O O Hf Hf O Hf O Hf O O O O O O O O O O Ge Ti O O O O Ge Ge Ge O Ge O Ti Ge O O O", "tags": "111111010110011001101100110001111110100000001100101011010100010101000000212212122222111121121111122112211112221212222211212122112222211111212211111111111111111111111111", "positions_angstrom": [[2.912, 6.579, 13.138], [9.885, 1.81, 17.338], [9.396, 10.014, 11.23], [1.372, 0.171, 10.549], [1.744, 5.413, 10.928], [0.44, 6.269, 13.173], [4.453, 9.65, 7.244], [2.016, 3.113, 12.025], [8.537, 1.467, 6.795], [9.056, 6.45, 11.457], [4.398, 5.955, 12.825], [7.376, 3.233, 5.482], [0.946, 4.693, 7.484], [5.567, 8.168, 14.675], [5.802, 0.307, 11.176], [6.876, 3.673, 9.406], [5.668, 2.308, 7.007], [3.714, 3.127, 17.54], [1.243, 3.83, 10.787], [7.638, 4.477, 6.523], [7.575, 4.616, 10.49], [6.984, 2.11, 9.836], [7.037, 1.801, 6.268], [3.736, 7.984, 9.303], [2.926, 3.471, 13.348], [10.378, 10.269, 9.988], [4.227, 7.091, 6.896], [0.634, 2.072, 7.076], [2.06, 8.692, 7.377], [6.393, 2.262, 14.04], [5.381, 6.747, 13.848], [4.604, 6.112, 11.217], [2.607, 10.211, 17.008], [10.12, 3.999, 10.914], [1.52, 7.999, 11.425], [10.15, 5.696, 7.508], [9.374, 6.772, 13.008], [1.544, 3.213, 7.813], [5.978, 0.838, 9.654], [6.539, 0.26, 5.89], [0.088, 8.867, 9.21], [5.784, 6.479, 8.873], [7.687, 3.846, 8.021], [4.573, 2.698, 8.133], [5.215, 9.531, 11.969], [4.958, 7.202, 10.079], [0.469, 8.68, 7.628], [9.09, 5.178, 6.383], [5.684, 8.334, 10.973], [5.279, 3.87, 9.048], [3.604, 9.723, 12.173], [10.352, 9.984, 6.852], [4.285, 4.359, 13.038], [9.631, 9.834, 12.828], [9.738, 0.863, 8.982], [1.647, 6.55, 12.1], [5.798, 6.813, 7.266], [9.095, 5.191, 10.457], [4.536, 1.378, 9.089], [9.944, 0.983, 7.382], [3.575, 8.362, 7.714], [8.523, 5.922, 14.059], [6.461, 5.6, 6.436], [5.093, 0.595, 15.837], [6.073, 9.755, 7.107], [1.198, 4.998, 18.913], [9.519, 5.755, 9.001], [6.605, 8.215, 6.955], [3.15, 3.108, 7.473], [6.627, 10.364, 8.523], [1.504, 2.949, 9.401], [10.481, 7.232, 7.111], [4.691, 1.266, 22.7], [8.625, 0.355, 13.509], [1.189, 7.987, 24.09], [1.186, 9.241, 22.507], [0.519, 2.628, 19.666], [6.438, 5.402, 22.989], [6.609, 8.233, 15.912], [1.191, 6.515, 22.702], [6.437, 4.028, 24.46], [8.185, 9.243, 22.507], [9.939, 5.404, 22.99], [4.691, 2.735, 24.091], [5.812, 9.273, 13.465], [2.927, 6.271, 18.903], [1.037, 8.937, 17.016], [5.149, 9.755, 18.251], [8.188, 6.518, 22.7], [6.264, 4.888, 20.235], [6.474, 7.953, 20.091], [1.192, 3.99, 22.51], [6.408, 10.288, 20.778], [7.939, 10.408, 18.661], [1.096, 9.012, 20.452], [2.166, 1.309, 19.239], [7.152, 4.415, 18.418], [2.941, 1.588, 24.517], [2.938, 4.029, 24.468], [9.112, 4.656, 18.648], [10.014, 6.363, 19.318], [9.934, 1.589, 24.517], [2.941, 6.839, 24.518], [1.088, 7.571, 18.587], [2.113, 2.774, 17.504], [6.522, 7.681, 17.896], [7.682, 0.864, 16.028], [6.438, 9.279, 24.465], [8.189, 1.271, 22.691], [4.689, 6.518, 22.698], [4.527, 3.277, 16.168], [9.936, 0.153, 22.991], [4.631, 3.749, 20.492], [6.438, 6.836, 24.517], [9.939, 6.839, 24.516], [4.695, 9.242, 22.505], [4.686, 3.99, 22.509], [2.938, 0.153, 22.99], [4.129, 1.767, 18.43], [10.335, 5.155, 20.926], [1.188, 1.266, 22.707], [4.661, 8.803, 20.293], [4.69, 7.987, 24.089], [9.892, 10.294, 20.92], [2.939, 9.28, 24.459], [8.189, 2.737, 24.086], [6.091, 1.038, 19.099], [2.947, 10.439, 20.628], [8.189, 3.995, 22.504], [6.443, 1.586, 24.514], [8.188, 7.987, 24.091], [9.937, 4.03, 24.461], [6.441, 0.15, 22.989], [9.932, 7.804, 20.71], [5.733, 2.205, 20.581], [0.143, 3.522, 17.791], [8.262, 9.112, 20.36], [0.116, 4.887, 16.169], [1.189, 2.739, 24.094], [4.516, 7.425, 18.625], [2.94, 5.401, 22.994], [9.934, 9.28, 24.462], [4.16, 8.518, 15.497], [2.731, 2.748, 20.596], [9.125, 2.909, 14.269], [3.528, 2.051, 13.887], [2.681, 5.899, 16.864], [6.324, 5.875, 17.454], [1.127, 7.609, 15.575], [7.927, 4.164, 16.378], [4.05, 4.378, 18.543], [1.908, 9.657, 11.874], [1.652, 5.848, 15.459], [0.952, 10.209, 18.857], [2.862, 5.21, 20.823], [0.744, 10.049, 13.152], [8.478, 7.578, 18.619], [4.921, 2.063, 14.943], [8.856, 0.432, 17.221], [4.247, 9.845, 16.65], [6.865, 2.514, 18.143], [1.306, 4.014, 20.624], [2.102, 4.31, 14.437], [9.007, 4.509, 15.137], [7.977, 1.618, 14.489], [9.785, 9.61, 16.608], [9.209, 8.34, 13.268], [2.856, 7.835, 20.444]]}, "structure_after_r2SCAN": {"cell_angstrom": [10.5, 10.5, 30.0], "elements": "O O O O O O O O O O Si O O Si O Si O Si Si Si O O Si O Si Si O O O O O O O O O Si Si Si Si O O O O Si Si Si Si O O O O O O Si O Si Si Si O Si Si O O O Si O O O O O O O O O Hf O O Hf O O O O Hf Hf O Hf Hf O O O O O O O Hf Hf Hf O O O Hf O O O O Hf O O O O O Hf Hf O O O O Hf O O O Hf Hf O O Hf Hf O O O Hf O Hf O O Hf Hf O Hf O Hf O O O O O O O O O O Ge Ti O O O O Ge Ge Ge O Ge O Ti Ge O O O", "tags": "111111010110011001101100110001111110100000001100101011010100010101000000212212122222111121121111122112211112221212222211212122112222211111212211111111111111111111111111", "positions_angstrom": [[2.879, 6.44, 13.101], [9.781, 1.506, 17.127], [9.422, 9.959, 11.218], [1.39, 0.138, 10.548], [1.717, 5.365, 10.878], [0.402, 6.132, 13.103], [4.453, 9.65, 7.244], [1.925, 3.012, 11.956], [8.537, 1.467, 6.795], [9.026, 6.462, 11.422], [4.35, 5.813, 12.738], [7.376, 3.233, 5.482], [0.946, 4.693, 7.484], [5.544, 7.989, 14.558], [5.787, 0.251, 11.154], [6.876, 3.673, 9.406], [5.668, 2.308, 7.007], [3.582, 2.847, 17.364], [1.186, 3.803, 10.762], [7.638, 4.477, 6.523], [7.546, 4.631, 10.488], [6.982, 2.11, 9.844], [7.037, 1.801, 6.268], [3.736, 7.984, 9.303], [2.879, 3.312, 13.239], [10.391, 10.266, 9.984], [4.227, 7.091, 6.896], [0.634, 2.072, 7.076], [2.06, 8.692, 7.377], [6.291, 2.074, 13.894], [5.38, 6.578, 13.72], [4.531, 6.04, 11.141], [2.472, 9.947, 16.874], [10.068, 3.984, 10.896], [1.506, 7.942, 11.432], [10.15, 5.696, 7.508], [9.356, 6.71, 12.981], [1.544, 3.213, 7.813], [5.978, 0.838, 9.654], [6.539, 0.26, 5.89], [0.088, 8.867, 9.21], [5.784, 6.479, 8.873], [7.687, 3.846, 8.021], [4.573, 2.698, 8.133], [5.219, 9.459, 11.937], [4.934, 7.166, 10.064], [0.469, 8.68, 7.628], [9.09, 5.178, 6.383], [5.7, 8.258, 10.959], [5.279, 3.87, 9.048], [3.608, 9.621, 12.161], [10.352, 9.984, 6.852], [4.223, 4.212, 12.916], [9.655, 9.762, 12.81], [9.738, 0.863, 8.982], [1.621, 6.48, 12.066], [5.798, 6.813, 7.266], [9.067, 5.194, 10.443], [4.536, 1.378, 9.089], [9.944, 0.983, 7.382], [3.575, 8.362, 7.714], [8.458, 5.863, 13.991], [6.461, 5.6, 6.436], [4.947, 0.373, 15.679], [6.073, 9.755, 7.107], [1.076, 4.686, 18.725], [9.519, 5.755, 9.001], [6.605, 8.215, 6.955], [3.15, 3.108, 7.473], [6.627, 10.364, 8.523], [1.504, 2.949, 9.401], [10.481, 7.232, 7.111], [4.546, 0.892, 22.503], [8.596, 0.237, 13.456], [1.044, 7.613, 23.893], [1.041, 8.867, 22.31], [0.378, 2.306, 19.454], [6.292, 5.028, 22.792], [6.563, 8.01, 15.802], [1.046, 6.141, 22.505], [6.292, 3.654, 24.263], [8.04, 8.869, 22.31], [9.793, 5.03, 22.793], [4.545, 2.361, 23.894], [5.822, 9.145, 13.415], [2.788, 5.972, 18.754], [0.884, 8.686, 16.871], [5.02, 9.471, 18.061], [8.043, 6.144, 22.502], [6.133, 4.548, 20.059], [6.311, 7.611, 19.925], [1.046, 3.616, 22.313], [6.279, 9.948, 20.584], [7.808, 10.104, 18.466], [0.939, 8.682, 20.262], [2.041, 0.983, 19.017], [7.026, 4.131, 18.227], [2.795, 1.214, 24.32], [2.793, 3.655, 24.271], [8.983, 4.345, 18.454], [9.881, 6.045, 19.14], [9.789, 1.215, 24.32], [2.795, 6.465, 24.32], [0.941, 7.278, 18.411], [1.989, 2.485, 17.295], [6.372, 7.381, 17.739], [7.545, 0.688, 15.878], [6.293, 8.905, 24.268], [8.044, 0.897, 22.494], [4.544, 6.144, 22.501], [4.43, 3.054, 16.016], [9.791, -0.221, 22.793], [4.504, 3.411, 20.303], [6.292, 6.463, 24.32], [9.793, 6.465, 24.319], [4.549, 8.868, 22.308], [4.54, 3.616, 22.312], [2.793, -0.221, 22.793], [4.011, 1.478, 18.221], [10.202, 4.804, 20.727], [1.042, 0.892, 22.51], [4.506, 8.485, 20.12], [4.545, 7.613, 23.892], [9.738, 9.945, 20.718], [2.794, 8.906, 24.262], [8.043, 2.363, 23.889], [5.972, 0.728, 18.913], [2.802, 10.109, 20.418], [8.043, 3.621, 22.307], [6.298, 1.212, 24.317], [8.042, 7.614, 23.894], [9.792, 3.657, 24.264], [6.296, -0.224, 22.792], [9.793, 7.457, 20.543], [5.553, 1.842, 20.412], [0.022, 3.219, 17.598], [8.113, 8.768, 20.177], [-0.017, 4.648, 16.02], [1.043, 2.365, 23.897], [4.353, 7.15, 18.447], [2.794, 5.027, 22.797], [9.788, 8.906, 24.265], [4.103, 8.29, 15.335], [2.59, 2.416, 20.373], [9.01, 2.792, 14.074], [3.458, 1.868, 13.718], [2.577, 5.639, 16.718], [6.156, 5.585, 17.283], [1.02, 7.371, 15.445], [7.8, 3.916, 16.197], [3.9, 4.085, 18.38], [1.912, 9.601, 11.863], [1.536, 5.616, 15.339], [0.78, 9.906, 18.68], [2.722, 4.868, 20.647], [0.76, 10.006, 13.146], [8.325, 7.26, 18.468], [4.828, 1.845, 14.798], [8.714, 0.149, 17.034], [4.114, 9.613, 16.485], [6.739, 2.235, 18.004], [1.17, 3.675, 20.425], [2.046, 4.11, 14.344], [8.886, 4.362, 14.983], [7.881, 1.496, 14.374], [9.63, 9.323, 16.412], [9.268, 8.272, 13.28], [2.7, 7.504, 20.29]]}, "run_times": ["melt and quench of 2 cells with the learned potential PET-MAD, 64 runs (168 atoms): 2,478 to 6,967 s each on 4 vCPUs (AMD EPYC, Intel Xeon).", "r²SCAN relaxation, 127 runs (168 atoms): 91 to 1,007 s each on 16 vCPUs (AMD EPYC, Intel Xeon).", "HSE06 single point, 4 runs (168 atoms): 656 to 1,028 s each on 16 vCPUs (AMD EPYC, Intel Xeon)."]}